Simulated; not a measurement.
{"formula": "CuSc5Te8", "space_group": "F-43m", "property": "lattice thermal conductivity", "of": {"temperature_K": 600}, "method": {"name": "the phonons' Boltzmann equation with three-phonon, four-phonon and isotope scattering, and wave-like tunnelling between branches, on forces from r²SCAN+rVV10", "program": "The DFT code, phono3py 4.13 and FourPhonon 1.3, with our own scripts for the force constants", "known_error": "In our tests near 300 K, some in PBEsol, crystals that were too anharmonic for this method or had imaginary modes came out at 0.3 to 4 times the measured value."}, "notes": ["The crystal is taken as perfectly ordered, and any mixing of its elements on one kind of site, as in a solid solution, would usually lower the conductivity, and greatly if their masses differ widely.", "An element's sites are numbered in the order in which the structure lists them.", "Wavevectors q are in the reciprocal axes of the conventional cell.", "The values leave out spin–orbit coupling.", "The remaining notes are on the crystal's structure and ground state.", "r²SCAN+rVV10 puts Cu's and Ag's filled d levels too high, so such a compound's gap is typically 0.6 to 1.1 eV too narrow, and can close.", "With spin–orbit coupling a gap in r²SCAN+rVV10 is usually too narrow, so it needn't be nearer the real one than the gap without."], "caution": "Some of these results are doubtful; see the notes after them.", "structure": {"cell": {"a": 11.921}, "sites": [["Cu", "4a", 0, 0, 0], ["Sc", "4c", 0.25, 0.25, 0.25], ["Sc", "16e", 0.6316, 0.6316, 0.6316], ["Te", "16e", 0.3836, 0.3836, 0.3836], ["Te", "16e", 0.8739, 0.8739, 0.8739]], "relaxed_in": "r²SCAN+rVV10", "starting_structure": "a calculated one from the Alexandria database"}, "values": {"conductivity_W_per_m_K": null}, "ground_state": {"method": "r²SCAN+rVV10", "program": "dft", "energy_above_hull_meV_per_atom": 70, "magnetic_order": "none"}, "notes_on_the_results": {"notes": ["The conductivity isn't settled, since in displacements as large as thermal motion's at 600 K the cubic forces are 31.2% of the harmonic ones, and we trust force constants of the lattice at rest only up to 30%. Its phonons' widths are on average 6.1% of their frequencies. The fitted force constants give no imaginary phonon.", "The solution itself came to 1.27 W/(m K), as a mean over directions. That and the figures below may be far off, and count as no values. In our tests, crystals that were too anharmonic mostly came out at 0.4 to 0.9 times their measured conductivities, but CuI at 4 times. The force constants were fitted to the forces in 56 randomly displaced supercells, with Born charges found by perturbation theory with r²SCAN.", "The heat capacity is 1.35 MJ/(m³ K). In displacements as large as classical thermal motion's, the cubic forces are 31% of the harmonic ones. The strongest bonds set that figure, which says little of a loosely held atom. Over all the modes, most of which carry little heat, the phonons' widths are on average 6.1% of their frequencies, and would be 2.9% without four-phonon scattering. Four-phonon collisions make 19% of the scattering of those that carry the heat.", "Half of the heat is carried by phonons below 26 cm⁻¹, and nine tenths below 64, in a spectrum that reaches 261 and whose widest gap runs from 146 to 160. Half is carried by free paths of over 35 nm, in modes that hold 0.68% of the heat capacity. Half is carried by phonons that are faster than 1.7 km/s, and half by those that live longer than 14 ps. These medians follow whichever modes still carry the heat, so more scattering can raise them.", "By frequency, in steps of 10 cm⁻¹ from zero, the shares of the heat are 8, 19, 28, 21, 6, 6, 4, 2, 1 and 1%, with 4% above 100. By branch, counted from the lowest at each wavevector, the first 6 carry 24, 33, 24, 1, 3 and 3%, and the other 36 together 12%.", "These are the 8 modes with the largest shares of the heat on this mesh of 729 wavevectors, each with its number of equivalent wavevectors, its frequency, speed and lifetime, and their joint share: branch 3 at q = (1/9, 1/9, 1/9), ×8, 21 cm⁻¹, 3.9 km/s, 35 ps, 9.3%; branch 3 at q = (1/3, 1/9, 1/9), ×24, 37 cm⁻¹, 3.2 km/s, 11 ps, 4.2%; branch 2 at q = (1/9, 1/9, 1/9), ×8, 9 cm⁻¹, 1.6 km/s, 92 ps, 4.0%; branch 1 at q = (1/9, 1/9, 1/9), ×8, 9 cm⁻¹, 1.6 km/s, 92 ps, 4.0%; branch 3 at q = (2/9, 0, 0), ×6, 22 cm⁻¹, 3.5 km/s, 25 ps, 3.8%; branch 1 at q = (2/9, 0, 0), ×6, 12 cm⁻¹, 1.9 km/s, 86 ps, 3.7%; branch 2 at q = (2/9, 0, 0), ×6, 12 cm⁻¹, 1.9 km/s, 86 ps, 3.7%; branch 3 at q = (2/9, 2/9, 0), ×12, 33 cm⁻¹, 3.4 km/s, 13 ps, 3.1%. The modes nearest Γ also stand for the longer waves that the mesh misses, so their shares, and those of the lowest frequencies, depend on the mesh. The four-phonon rates are sampled at random, so the lifetime and share of a mode that is scattered mostly that way can be far off.", "It would be 21% higher without four-phonon scattering, the same with one isotope of each element, and 1% lower by relaxation times, which treat every collision as resisting the flow. Tunnelling between modes gives 13% of it, or 0.17 W/(m K), which is left out of the shares of the heat above. Our own correction for the longest sound waves, which phono3py's mesh samples poorly, gives 12% of the conductivity. In grains of 100 nm, whose walls scatter every phonon, it is 0.92 W/(m K), or 72% as much. That includes 0.17 W/(m K) of tunnelling, which was calculated again with the walls' scattering added to the modes' widths. Of the heat in those grains, tunnelling aside, half is carried below 33 cm⁻¹ and nine tenths below 73, and the lowest three branches carry 73%. Tunnelling isn't calculated again for the mean values without four-phonon scattering and with one isotope of each element, but is held at 0.17 W/(m K).", "By the fitted force constants, the lowest optical mode at Γ is 52 cm⁻¹, with 84% of its kinetic energy on Te (45% on Te2 and 38% on Te1) and 16% on Sc (16% on Sc2); and the lowest mode of the waves that double the cell, at L, is 30 cm⁻¹, moving the atoms mostly across the wavevector, with 80% of its kinetic energy on Te (42% on Te1 and 39% on Te2) and 16% on Sc (15% on Sc2). Under 40 cm⁻¹ the fit can be off by tens of cm⁻¹, and can hide a weak instability. A mode can be low because its atoms are heavy, so these shares needn't show which atom is held most loosely.", "At 600 K its phonons are strongly damped. Heat then also shifts their frequencies, which is left out, and can change the value by a third or more.", "A separate calculation of its harmonic spectrum, by frozen waves, found no imaginary mode at its own wavevectors."]}, "run_times": {"this_property": ["Drawing of randomly displaced supercells: 1 s on 4 vCPUs (AMD EPYC).", "r²SCAN+rVV10 single point, 60 runs: from 10 s (42 atoms, 4 k-points) to 56 s (70 atoms, 9 k-points) on 16 vCPUs (AMD EPYC), summing to 24 min.", "r²SCAN DFPT permittivity and Born charges with their ground state (14 atoms, 5×5×5 k-mesh, further k-points of its own for the field's response): 44 s on 16 vCPUs (AMD EPYC).", "phono3py and FourPhonon, phonon Boltzmann transport with three-phonon scattering and randomly sampled four-phonon processes, after a fit of force constants to given forces (14 atoms, 729 three-phonon q-points): 2.0 min on 16 vCPUs (AMD EPYC).", "Together these used 7.3 vCPU-hours."]}}